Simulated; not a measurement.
{"formula": "AgIO4", "space_group": "I4_1/a", "property": "large polarons", "method": {"name": "r²SCAN, by Fröhlich's model and Feynman's solution of it, from the band masses, the Born charges and the vibrations at Γ", "program": "dft", "known_error": "In our tests on six simple semiconductors and halides, the electrons' coupling lay within 20% of the value that follows from measurements in five (listed by Devreese, arXiv:cond-mat/0004497) and was half of it in CuCl (whose measured phonon we took from memory), and holes, edges of d or f bands and compounds of Pb, Bi or Po weren't tested."}, "notes": ["Spin–orbit coupling is left out. Where an edge is made of the levels of I, other than s levels, it can change that carrier's mass severalfold, and the other values change with the mass.", "Masses are in electron masses, at the polar phonons' energy from each band edge, and α is the Fröhlich coupling. The model leaves out short-range forces, which can trap a carrier whatever its α.", "Here k is in the reciprocal vectors of the cell that is given.", "The remaining notes are on the crystal's structure and ground state.", "A real form can lie above another if it is made at high pressure or temperature. DFT can also misrank two forms, as r²SCAN puts rutile above anatase, and hcp Co above bcc.", "r²SCAN puts Cu's and Ag's filled d levels too high, so such a compound's gap is typically 0.8 to 1.5 eV too narrow, and can close."], "caution": "Some of these results are doubtful; see the notes after them.", "values": {"electron_frohlich_coupling": 1.41, "electron_polaron_binding_meV": 40, "electron_polaron_mass_m_e": 0.47, "hole_frohlich_coupling": 3.93, "hole_polaron_binding_meV": 118, "hole_polaron_mass_m_e": 8.9, "mean_longitudinal_polar_phonon_meV": 28}, "structure": {"origin_choice": 2, "cell": {"a": 5.359, "c": 11.878}, "sites": [["Ag", "4a", 0, 0.25, 0.125], ["I", "4b", 0, 0.25, 0.625], ["O", "16f", 0.1499, 0.0125, 0.7071]], "relaxed_in": "r²SCAN", "starting_structure": "a calculated one from the Materials Project"}, "ground_state": {"method": "r²SCAN", "program": "dft", "energy_above_hull_meV_per_atom": 147, "magnetic_order": "none"}, "notes_on_the_results": {"notes": ["ε∞ is 5.07 and ε₀ is 10.2, and 1/ε∞ − 1/ε₀, as a mean over directions, is 0.0995. The longitudinal polar modes that screen most lie between 13 and 99 meV. One mean stands for them only roughly.", "Electrons, at Γ: the conductivity mass is 0.36, and α uses ⟨√m⟩² = 0.36. Summed over the polar modes, α is 1.41, and with a mean phonon of 28 meV the length √(ħ/2mω) is 19.4 Å. The polaron is bound by 39.9 meV, and its mass is 0.47.", "Holes, at a point near k = (0.44, 0.08, 0): the conductivity mass is 2.5, and α uses ⟨√m⟩² = 2.9. Summed over the polar modes, α is 3.93, and with a mean phonon of 28 meV the length √(ħ/2mω) is 6.8 Å. The polaron is bound by 118 meV, and its mass is 8.9. With the band's anisotropy, the coupling is taken to add to the polaron's mass as α = 4.82 would in a round band. By direction and band, the masses run from about 1.5 to 8.4 or more, so one mass stands for them only roughly.", "With so narrow a calculated gap, ε∞ and a light band's mass can be far off, and the polarons' values with them.", "The remaining notes are on the crystal's structure and ground state.", "Another structure of this formula, one built by analogy with a form of CuIO₄, in space group Pnma, lies 28 meV per atom below the crystal."]}, "run_times": {"this_property": ["r²SCAN DFPT Γ-point phonons, permittivity and Born charges with their ground state (12 atoms, 245 k-points, further k-points of its own for the field's response): 78 s on 16 vCPUs (Intel Xeon).", "r²SCAN single point with band energies (12 atoms, 128 k-points, bands at 49 k-points): 19 s on 4 vCPUs (Intel Xeon).", "r²SCAN single point with band energies (12 atoms, 128 k-points, bands at 197 k-points): 14 s on 16 vCPUs (Intel Xeon).", "Together these used 26 vCPU-minutes."]}}